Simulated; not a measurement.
{"formula": "Pb5Zr4TiO15", "space_group": "Cm", "property": "point defect", "of": {"defect": "Nb on Zr's site", "site": ["Zr", "2a", 0.4457, 0, 0.315]}, "method": {"name": "HSE06 supercell at one k-point, with the atoms held where r²SCAN left them after a search in PBEsol, and corrected for its size", "program": "VASP 6.6.1, with our DFT code for the band gap and the permittivities, and pydefect 0.10.1 for the correction", "known_error": "Twenty donors' levels were 0.13 eV from measured ones on average, but the eight deeper than 0.1 eV were 0.3 off and the worst 1.2."}, "notes": ["Only the nearest neighbours are listed, so longer bonds may be left out.", "In such a compound of Pb and Ti, HSE06's gap may be too wide as well as too narrow, and the levels' depths err with it.", "The remaining notes are on the crystal's structure and ground state.", "In a wide-gap oxide of Ti, V, Nb, Ta, Mo or W, the gap in r²SCAN is typically 0 to 15% below the measured edge of absorption, by our tests.", "With spin–orbit coupling a gap in r²SCAN is usually too narrow, so it needn't be nearer the real one than the gap without."], "caution": "Some of these results are doubtful; see the notes after them.", "values": {"host_band_gap_eV": 3.99, "stable_charges": null, "transition_levels": [{"charges": "+1/0", "above_valence_band_eV": null, "below_conduction_band_eV": null}]}, "structure": {"cell": {"a": 5.959, "b": 5.865, "c": 20.567, "beta": 90.74}, "sites": [["Pb", "2a", 0, 0, 0], ["Pb", "2a", 0.0004, 0, 0.204], ["Pb", "2a", -0.0019, 0, 0.7963], ["Pb", "2a", -0.0017, 0, 0.408], ["Pb", "2a", 0.9945, 0, 0.5936], ["Zr", "2a", 0.4425, 0, 0.704], ["Zr", "2a", 0.4457, 0, 0.315], ["Zr", "2a", 0.4443, 0, 0.9077], ["Zr", "2a", 0.4455, 0, 0.1115], ["Ti", "2a", 0.468, 0, 0.5099], ["O", "2a", 0.3956, 0, 0.6049], ["O", "2a", 0.4003, 0, 0.0126], ["O", "2a", 0.4, 0, 0.421], ["O", "2a", 0.3993, 0, 0.8088], ["O", "2a", 0.402, 0, 0.2165], ["O", "4b", 0.1554, 0.2525, 0.5147], ["O", "4b", 0.1613, 0.2368, 0.7122], ["O", "4b", 0.1637, 0.2364, 0.1196], ["O", "4b", 0.1655, 0.2375, 0.3231], ["O", "4b", 0.1624, 0.2363, 0.9157]], "relaxed_in": "r²SCAN", "starting_structure": "a calculated one from the Materials Project"}, "ground_state": {"method": "r²SCAN", "program": "our DFT code", "energy_above_hull_meV_per_atom": 34, "magnetic_order": "none"}, "notes_on_the_results": {"notes": ["Charges from +1 to −1 were calculated, in a supercell of 125 atoms whose images lie 9.3 Å apart. There, at one mean-value k-point, away from Γ, VASP relaxed 14 defect structures with PBEsol, and then, with r²SCAN, the best at each charge that the defect held. A relaxation stops, often at its first step in the second functional, once it is predicted to gain under 4 meV more in the first or 8 meV in the second, and that gain is counted. One that runs out of steps may have up to 50 meV left. The size correction (after Kumagai and Oba) uses a static permittivity of 22 to 62 by axis. Of three sites it is on the one that is lowest at a charge of +1, by 0.05 and 0.18 eV in PBEsol. Its other charges were started only there, and on another site its levels may differ. Of the four sites that Zr has, only three were calculated.", "VASP then ran HSE06 on three of the defect's structures and on the perfect cell, with the atoms held. Those are the states that were stable in r²SCAN or might become so, with any other spin that lay lowest in PBEsol but that neither of the two could hold, and the hybrid hasn't tested any other charge. The valence-band top is the perfect cell's highest level, moved by r²SCAN's step from its k-point to the true top, and the gap of 4.0 eV is HSE06's by our DFT code. These values leave out spin–orbit coupling, which narrows the ground state's gap by 0.20 eV.", "The study in r²SCAN has these doubts. An electron traps itself beside it by 0.81 eV, and in the perfect crystal by 0.76 eV, so the defect hardly binds it, and the energy and levels at a charge of 0 aren't counted. The hybrid ran only on its structures, so a level beside a charge of 0 isn't settled here either.", "As the Fermi level rises through the gap, the defect's charge seems to go from +1 to 0. (+1/0) isn't settled, and came out 3.31 eV above the valence-band top and 0.68 eV below the conduction-band bottom. No negative state was found to be stable in the gap (but no starting structure put a second electron into the first one's distortion).", "Counting from the valence-band top, the study from r²SCAN's energies, in the same gap, has (+1/0) at 3.18 eV. That study's energy at a charge of 0 isn't plain r²SCAN's, whose self-interaction tends to spread a carrier. The trapped electron's energy is taken from its orbital, as calculated in the same structure without that carrier. Not all of that study's levels are settled.", "At a charge of +1, it has 6 O at 1.92 to 2.15 Å, where Zr had 6 O at 2.03 to 2.20 Å. At a charge of 0, with one unpaired electron and 89% of the atoms' spin on one Ti, it has 6 O at 1.92 to 2.15 Å, where Zr had 6 O at 2.03 to 2.20 Å.", "With self-interaction taken out, the study in r²SCAN traps an electron 0.81 eV from the conduction-band bottom, at a charge of 0. Methods can differ by half an eV or more on such a carrier, even on one structure.", "Where Nb has a partly filled d or f shell, its levels are less sure, since its structures and spins come from semilocal functionals, and a hybrid too can misplace such a shell. At a charge of −1 the extra electrons spread widely from each of the search's usual starting structures that settled in PBEsol, whose conduction band lies too low. So four distorted starting structures were relaxed again at a k-point where that band lies 0.17 eV higher. None gave a settled structure with those electrons localised in the gap. A DX centre isn't ruled out."]}, "run_times": {"this_property": ["Our DFT code, r²SCAN single point (25 atoms, 32 k-points): 38 s on 4 vCPUs (Intel Xeon Platinum 8259CL).", "Our DFT code, HSE06 single point with band energies (25 atoms, 25 k-points, bands at 4 k-points): 3.2 min on 16 vCPUs (AMD EPYC).", "Our DFT code, r²SCAN single point with band energies (25 atoms, 50 k-points, bands at 4 k-points): 32 s on 4 vCPUs (Intel Xeon 6975P-C).", "Our DFT code, r²SCAN DFPT Γ-point phonons, permittivity and Born charges with their ground state (25 atoms, 32 k-points, further k-points of its own for the field's response): 6.8 min on 4 vCPUs (Intel Xeon 6975P-C).", "pydefect, finite-size charge corrections, 23 runs: 2 to 8 s each on 4 vCPUs (AMD EPYC), summing to 87 s.", "Its runs, timed or not, include those on the perfect crystal, and the semilocal search for the defect's structures."]}}